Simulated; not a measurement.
{"formula": "Cs2SiSe2S", "space_group": "C2/m", "property": "electric field gradients and quadrupole couplings", "method": {"name": "r²SCAN+rVV10", "program": "dft", "known_error": "In our tests on 74 crystals, 83 quadrupole couplings of various elements lay typically 10% from the measured ones, and within 25% four times in five, though small ones can be far off."}, "notes": ["The gradients are for atoms at rest. Vzz is the tensor's principal value of largest size. A coupling is the size of eQVzz/h, for the isotope's tabulated quadrupole moment Q (Stone, IAEA, INDC(NDS)-0833, 2021). A site's number counts its element's sites in the structure's order.", "The remaining notes are on the crystal's structure and ground state.", "The gap in r²SCAN+rVV10 is typically 20 to 30% too narrow, by our tests."], "caution": "Some of these results are doubtful; see the notes after them.", "structure": {"cell": {"a": 14.061, "b": 7.294, "c": 10.165, "beta": 125.83}, "sites": [["Cs", "4i", 0.0785, 0, 0.35], ["Cs", "4i", 0.2911, 0, 0.1831], ["Si", "4i", 0.3915, 0, 0.8285], ["Se", "4i", 0.214, 0, 0.7749], ["Se", "4i", 0.3958, 0, 0.614], ["S", "4g", 0, 0.2781, 0]], "relaxed_in": "r²SCAN+rVV10", "starting_structure": "a calculated one, made by putting other elements into a structure from the Materials Project or the Crystallography Open Database and relaxing it with the learned potential PET-OMat"}, "values": {"sites": {"Cs1": {"Vzz_1e21_V_per_m2": 7.9, "asymmetry": 0.17, "isotope": "133Cs", "quadrupole_coupling_size_MHz": 0.655, "highest_NQR_line_MHz": 0.14}, "Cs2": {"Vzz_1e21_V_per_m2": 4.87, "asymmetry": 0.58, "isotope": "133Cs", "quadrupole_coupling_size_MHz": 0.404, "highest_NQR_line_MHz": 0.083}, "Si": {"Vzz_1e21_V_per_m2": -2.85, "asymmetry": 0.85}, "Se1": {"Vzz_1e21_V_per_m2": 29.0, "asymmetry": 0.18}, "Se2": {"Vzz_1e21_V_per_m2": 30.1, "asymmetry": 0.14}, "S": {"Vzz_1e21_V_per_m2": -12.4, "asymmetry": 0.57, "Vzz_axis": "at 90° to its shortest bond (to Si)", "isotope": "33S", "quadrupole_coupling_size_MHz": 20.7, "highest_NQR_line_MHz": 10.9}}}, "ground_state": {"method": "r²SCAN+rVV10", "program": "dft", "energy_above_hull_meV_per_atom": 0, "magnetic_order": "none"}, "notes_on_the_results": {"notes": ["By Löwdin's projections, S's p orbital along the axis of Vzz holds 1.78 electrons, and the two across it 1.42 each on average. These counts move charge from anions to cations, so they compare only between sites with like neighbours, and to about 0.03 electron. In our tests such counts followed large changes of a gradient, but not always those of about 10%.", "Where the asymmetry is near 1, Vzz's sign and axis say little."]}, "run_times": {"this_property": ["r²SCAN+rVV10 single point with electric field gradients (12 atoms, 100 k-points): 20 s on 16 vCPUs (Intel Xeon).", "r²SCAN+rVV10 single point (12 atoms, 100 k-points): 24 s on 16 vCPUs (Intel Xeon).", "Together these used 12 vCPU-minutes."]}}